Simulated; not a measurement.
{"fragment": "SiH4", "formula": "SiH4", "face": "Ti₅Si₃(0001)", "about": "Part of a network of reactions for the thermal atomic layer deposition of Ti5Si3 on itself. The slab was cut from the crystal at rev-vdW-DF2's lattice (a = 7.444, c = 5.105 Å), and is 7.7 Å thick, with its lowest 53% of atoms held and Si and Ti outermost. In rev-vdW-DF2 it had the lowest surface energy of 13 endings of 3 low-index faces that aren't polar, each in its smallest cell, at chemical potentials midway between those of the film's equilibria with its two neighbouring solids. It's a magnet in rev-vdW-DF2, with up to 0.3 μB on an atom, and the learned potentials that proposed its structures take no spin. In rev-vdW-DF2's tests of this slab with Cl, CO and an adatom, a finer k-mesh than the energies' moved an energy of adsorption by up to 0.005 eV (0.2%), and more held layers by 0.08 eV (3.8%), where the percentages are of those energies' mean size. The moments lie in the slab's held underside, and the calculated crystal has none. They vary by a few μB a cell with the method and the k-mesh, at little cost in energy. r²SCAN+rVV10 would make the clean slab a stronger magnet, and 10 meV an atom lower than without spin, but that state isn't used.", "method": "Plane-wave PAW DFT. rev-vdW-DF2 made the structures and vibrations, from starts that learned potentials proposed, and r²SCAN+rVV10, optB88-vdW and RPBE are single points on those structures. optB88-vdW is close kin to rev-vdW-DF2, so their agreement shows little, and RPBE has no dispersion, so it binds large fragments too weakly. A star marks what is adsorbed. Each fragment is alone in its cell on a clean face, where a film that grows is crowded and rough. Energies are electronic, with no zero-point energy unless they say so. The slab is Ti54Si36, with its lowest 48 atoms held, in a cell of 1.44 nm² by 25 Å, with a dipole correction. Its k-mesh is 2×2 shifted for structures and 3×3 shifted for energies, which are extrapolated from a Gaussian smearing of 0.2 eV. Each energy had a search for lower electronic states. rev-vdW-DF2's also tested for a magnet, and the other methods have spin only where it found one. Free molecules and solids were relaxed in rev-vdW-DF2 too, in cells and meshes of their own, and each method has one cutoff for them and the slab. Atoms count as bonded within 1.22 times the sum of their covalent radii plus 0.1 Å, and hollows of different stacking aren't told apart. Wavenumbers are with the slab held still, so by the reduced mass the stretch of a bond to one of its atoms is too low, by up to about half where that atom is much the lighter.", "search": "The learned potential PET-MAD relaxed 32 starts, which were made by bringing the free molecule down onto the face, and as that could put its centre on the slab, 24 more that were docked. It then tried 16 changes to the lowest. Another learned potential relaxed 96 more starts. DFT relaxed 2 of the proposed structures.", "known_errors": ["Against 9 binding energies of H, O and small molecules on Ru, Rh and Ir, derived from measurements, the mean absolute error was 0.33 eV (29% of the mean size) in rev-vdW-DF2, 0.49 (43%) in r²SCAN+rVV10, 0.33 (29%) in optB88-vdW and 0.29 (25%) in RPBE. In rev-vdW-DF2, all of them were too strong. RPBE's error is mostly that of NH₃ and two alkanes, which it binds too weakly or not at all. In rev-vdW-DF2, 7 differences between them of over 0.2 eV (0.61 on average) were 25% off, and 100% had the right sign. So rev-vdW-DF2 missed our pass mark (0.2 eV and 25%, with differences under 50% off and 85% right in sign). Trends between faces are barely tested. No measured case had a halogen, a precursor or a large ligand, or was on Mo or a compound.", "A random 75 early fragments were searched again, about three times as hard and from another seed. In rev-vdW-DF2 that found a state over 0.1 eV lower (3% of a mean formation energy) in 6 of them, by at most 0.8 eV. The larger ones among them had had about 50 to 65 starts on PET-MAD, where later ones have 112."], "first_starts_that_became_something_else_on_PET-MAD": {"SiH3* + H*": 10}, "adsorption_energy_eV": {"reaction": "SiH4(g) → SiH4*", "rev-vdW-DF2": -2.4, "r²SCAN+rVV10": -2.57, "optB88-vdW": -2.27, "RPBE": -1.66, "range": "0.91 eV, 41% of their mean size (0.30 eV without RPBE)", "signs": "agree"}, "desorption": {"about": "Whole, by detailed balance with an ideal gas, assuming that every collision sticks with no barrier, on 15 sites a nm². It may react sooner. The adsorbate's atoms vibrate harmonically on a rigid slab, with imaginary modes and those under 50 cm⁻¹ raised to that, which understates the entropy of what is loosely bound.", "°C": [200, 300, 400], "rev-vdW-DF2_zero_point_change_on_adsorbing_eV": 0.02, "free_energy_of_adsorption_at_10_Pa_eV": {"rev-vdW-DF2": [-1.22, -0.98, -0.73], "r²SCAN+rVV10": [-1.39, -1.15, -0.9], "optB88-vdW": [-1.09, -0.85, -0.6], "RPBE": [-0.48, -0.23, 0.01]}, "log10_rate_constant_per_s": {"rev-vdW-DF2": [-8.9, -4.5, -1.4], "r²SCAN+rVV10": [-10.7, -6.0, -2.7], "optB88-vdW": [-7.5, -3.3, -0.4], "RPBE": [-0.9, 2.1, 4.2], "range": [9.8, 8.1, 6.9], "range_without_RPBE": [3.2, 2.7, 2.3]}}, "in_rev-vdW-DF2": {"bonded": "Si to 3 Ti; H to 1 Ti (×3)", "bonds_to_the_slab_Å": {"Si1–Ti(s)": [2.59, 2.59, 2.59], "H2–Ti(s)": [1.86], "H3–Ti(s)": [1.86], "H5–Ti(s)": [1.86]}, "own_bonds_Å": {"Si1–H2": 1.65, "Si1–H3": 1.65, "Si1–H4": 1.5, "Si1–H5": 1.65}, "bader_charge_e": "not given, as its basins were doubtful", "work_function_eV": {"clean": 4.54, "with_it": 4.69}, "d_band_centre_of_the_bonded_atoms_when_clean_eV": 0.95, "moment_of_the_cell_μB": {"clean": 2.07, "with_it": 0.12}, "largest_move_of_a_slab_atom_Å": 0.1, "wavenumbers_cm-1": "195 196 307 417 418 517 662 663 1290 1343 1346 1367 1404 1405 2116", "structure_Å": "Si1 0.00 0.00 1.73; H2 1.43 0.82 1.71; H3 -1.43 0.82 1.71; H4 0.00 0.00 3.23; H5 0.00 -1.65 1.71; Ti(s) 0.00 -1.80 -0.14; Ti(s) -1.56 0.90 -0.14; Ti(s) 1.56 0.90 -0.14"}, "doubts": ["Some of these results are doubtful; see the notes after them."], "notes_on_the_results": {"doubts": ["It has no spin in r²SCAN+rVV10, which would make the slab a stronger magnet. Its energy includes rev-vdW-DF2's change with spin less the clean slab's, of -0.02 eV.", "It had the program's warning on its electronic state: unconfirmed state."]}, "run_times": ["a search for a fragment's poses with the learned potential PET-MAD (95 atoms): 376 s on 16 vCPUs (AMD EPYC).", "relaxations with a learned potential, and not DFT (95 atoms): 10 s on one shared H100.", "rev-vdW-DF2 relaxation of a slab, 3 runs (90 to 95 atoms): 360 to 1,510 s each on 16 vCPUs (AMD EPYC, Intel Xeon).", "rev-vdW-DF2 single point on a slab, with a search for lower electronic states, 5 runs (90 to 95 atoms): 38 to 9,352 s each on 16 vCPUs (AMD EPYC, Intel Xeon).", "r²SCAN+rVV10 single point on a slab, with a search for lower electronic states, 2 runs (90 to 95 atoms): 334 to 1,098 s each on 16 vCPUs (Intel Xeon).", "optB88-vdW single point on a slab, with a search for lower electronic states, 2 runs (90 to 95 atoms): 889 to 3,577 s each on 16 vCPUs (AMD EPYC, Intel Xeon).", "RPBE single point on a slab, with a search for lower electronic states, 2 runs (90 to 95 atoms): 1,175 to 1,404 s each on 16 vCPUs (AMD EPYC).", "rev-vdW-DF2 force constants of an adsorbate by finite differences in the DFT code (95 atoms): 1,353 s on 16 vCPUs (AMD EPYC)."]}